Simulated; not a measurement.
{"step": "RhCl(PF3)2* + BH2* → Rh(PF3)2* + BH2Cl*", "face": "Rh(100)", "about": "Part of a network of reactions for the thermal atomic layer deposition of Rh on itself. The slab was cut from the crystal at rev-vdW-DF2's lattice (a = 3.811 Å), and is 7.6 Å thick, with its lowest 60% of atoms held. In rev-vdW-DF2 its surface energy is 14% above that of the lowest face that was tried, (111). In rev-vdW-DF2's tests of this slab with Cl, CO and an adatom, a finer k-mesh than the energies' moved an energy of adsorption by up to 0.01 eV (0.6%), a wider cell (where the site was the same) by 0.007 eV (0.4%), and more held layers by 0.02 eV (1.1%), where the percentages are of those energies' mean size.", "method": "Plane-wave PAW DFT in our DFT code. rev-vdW-DF2 made the structures and vibrations, from starts that learned potentials proposed, and r²SCAN+rVV10, optB88-vdW and RPBE are single points on those structures. optB88-vdW is close kin to rev-vdW-DF2, so their agreement shows little, and RPBE has no dispersion, so it binds large fragments too weakly. A star marks what is adsorbed. Each fragment is alone in its cell on a clean face, where a film that grows is crowded and rough. Energies are electronic, with no zero-point energy unless they say so. The slab is Rh125, with its lowest 75 atoms held, in a cell of 1.82 nm² by 25 Å, with a dipole correction. Its k-mesh is 2×2 shifted for structures and 3×3 shifted for energies, which are extrapolated from a Gaussian smearing of 0.2 eV. Each energy had a search for lower electronic states. rev-vdW-DF2's also tested for a magnet, and the other methods have spin only where it found one. Wavenumbers are with the slab held still, so by the reduced mass the stretch of a bond to one of its atoms is too low, by up to about half where that atom is much the lighter. Reactants and products are each at their lowest found, and apart, from runs that aren't among those timed here. For a metal complex that any cycle doses, a whole silane, H2, O2, O3 and N2O, that is only among the forms in which it lands from the gas. Atoms count as bonded within 1.22 times the sum of their covalent radii plus 0.1 Å, and hollows of different stacking aren't told apart.", "search": "The learned potential PET-MAD began 36 scans and 80 guesses with the bonds half made, and refined the lowest. Another learned potential climbed from 32 copies of the lowest tops. A second search began from a low pose of RhCl(PF3)2* that DFT had relaxed. DFT tried 3 of the lowest paths, and a lower one may exist. Moves between sites and conformers are taken to be faster than the step. One calculator jumped between all these structures, which is the likely cause of any warning on its trajectory's energy.", "known_errors": ["Against 15 barriers of small molecules on Ru, Rh, Ir and NiAl, derived from measurements (three are those of functionals that match molecular beams, one of them RPBE), the mean absolute error was 0.41 eV (46% of the mean size) in rev-vdW-DF2, 0.50 (55%) in r²SCAN+rVV10, 0.35 (39%) in optB88-vdW and 0.16 (18%) in RPBE. On average rev-vdW-DF2 put the 7 from the gas 0.56 eV (77%) too low, the 5 splittings on the surface 0.29 eV (31%) too low and the 3 recombinations 0.28 eV (22%) too high. In rev-vdW-DF2, 29 differences between them of over 0.2 eV (0.87 on average) were 58% off, and 86% had the right sign. So rev-vdW-DF2 missed our pass mark (0.2 eV and 25%, with differences under 50% off and 85% right in sign). RPBE met it. Trends between faces are barely tested. No measured case had a halogen, a precursor or a large ligand, or was on Mo or a silicide.", "In all 26 whole reactions that were checked against tabulated enthalpies (of metal halides, carbonyls and RuO₄), all four methods put the way from the gaseous precursor to the film too far uphill, by a mean 1.6 to 1.9 eV a molecule (47% to 57% of the mean size). Their spread doesn't show this error, and how it's shared among the steps is unknown.", "A random 162 steps were searched again on PET-MAD alone, about three times as hard and from another seed. In rev-vdW-DF2 its top was over 0.1 eV lower (about 14% of a typical barrier) in 24, and that much higher in 11. Only 10 of the lower ones were converged saddles that lead to the products, and those were at most 0.5 eV lower.", "As a test of the program alone, VASP made r²SCAN+rVV10 single points on the same structures for 1099 steps of smaller fragments without spin. Its barriers differed from our DFT code's by a mean 0.004 eV (0.6% of their mean size), and by at most 0.03."], "outcome": "On the lowest proposed path DFT couldn't converge this step's saddle, so the barrier is only an estimate, which may be too high or too low. The top is no stationary point: DFT relaxed it with its reacting coordinates held where PET-MAD's path was highest, and with springs on any other bond within the adsorbate that was about to part. Its distances from the slab were held too, as a first relaxation slid away from that point or was otherwise unsound. ", "reaction_energy_eV": {"rev-vdW-DF2": 0.84, "r²SCAN+rVV10": 0.94, "optB88-vdW": 0.73, "RPBE": 1.04, "range": "0.31 eV, 35% of their mean size (0.21 eV without RPBE)", "signs": "agree"}, "in_rev-vdW-DF2": {"apart": {"RhCl(PF3)2*": "Rh to 4 Rh; Cl to 2 Rh; P to 1 Rh", "BH2*": "B to 5 Rh; H to 2 Rh (×2)", "Rh(PF3)2*": "Rh to 4 Rh; P to 2 Rh (×2)", "BH2Cl*": "B to 2 Rh; H to 1 Rh; Cl to 2 Rh"}, "at_the_top": {"bonds_to_the_slab_Å": {"Rh1–Rh(s)": [2.52, 2.54, 2.67, 2.68], "Cl2–Rh(s)": [2.28, 2.45], "P8–Rh(s)": [2.13], "B11–Rh(s)": [2.06, 2.14, 2.36, 2.38], "H13–Rh(s)": [1.81, 1.87]}, "own_bonds_Å": {"Rh1–P4": 2.15, "F3–P4": 1.58, "P4–F5": 1.58, "P4–F6": 1.58, "Rh1–P8": 2.84, "F7–P8": 1.59, "P8–F9": 1.58, "P8–F10": 1.59, "B11–H12": 1.21, "B11–H13": 1.4}, "bader_charge_e": -0.34, "bader_charges_e": {"Rh1": -0.02, "Cl2": -0.37, "F3": -0.8, "P4": 2.43, "F5": -0.81, "F6": -0.79, "F7": -0.81, "P8": 2.38, "F9": -0.8, "F10": -0.8, "B11": 0.87}, "work_function_eV": {"clean": 5.37, "with_it": 5.54}, "d_band_centre_of_the_bonded_atoms_when_clean_eV": -1.69, "largest_move_of_a_slab_atom_Å": 0.28, "wavenumbers_cm-1": "14 19 30 37 40 50 70 87 113 128 149 153 175 186 195 215 245 261 276 316 338 345 351 352 462 488 495 539 694 727 764 780 793 799 814 826 1198 1329 2464"}}, "notes": ["Whatever has over nine atoms other than H is in a wider cell than the rest. Each energy is taken against its own cell's clean slab.", "Past the top further bonds part, to give Rh(PF3)2* + BCl* + 2 H*, so the path doesn't end at the equation's products, and any backward rate follows only from detailed balance.", "In rev-vdW-DF2, r²SCAN+rVV10, optB88-vdW, RPBE the top lies below the reactants or the products, so the barrier is only the rise to the higher of those."], "doubts": ["Some of these results are doubtful; see the notes after them."], "notes_on_the_results": {"doubts": ["RhCl(PF3)2* is 0.17 eV higher in rev-vdW-DF2 in the lowest pose found with no bond past the usual limit.", "Rh(PF3)2* has a ligand that touches its Rh only by another atom than the usual P, which is 3.09 Å away.", "Rh(PF3)2* has a ligand that touches its Rh only by another atom than the usual P, which is 3.09 Å away."]}, "run_times": ["a search for a fragment's poses with the learned potential PET-MAD (135 atoms): 3,887 s on 16 vCPUs (Intel Xeon).", "a search for a step's saddles with the learned potential PET-MAD, 2 runs (138 atoms): 4,908 to 5,617 s each on 16 vCPUs (AMD EPYC, Intel Xeon).", "rev-vdW-DF2 search for a saddle and its ends in our DFT code, with the learned potential PET-MAD choosing the steps, 4 runs (138 atoms): 2,202 to 19,065 s each on 16 vCPUs (AMD EPYC, Intel Xeon).", "rev-vdW-DF2 relaxation of a slab in our DFT code (125 atoms): 209 s on 16 vCPUs (Intel Xeon).", "a run of our DFT code that needed more memory, 2 runs (125 to 138 atoms): 364 to 912 s each on 16 vCPUs (AMD EPYC, Intel Xeon).", "rev-vdW-DF2 single point on a slab in our DFT code, with a search for lower electronic states, 2 runs (125 to 138 atoms): 618 to 1,073 s each on 32 vCPUs (Intel Xeon).", "r²SCAN+rVV10 single point on a slab in our DFT code, with a search for lower electronic states, 2 runs (125 to 138 atoms): 561 to 580 s each on 16 vCPUs (Intel Xeon).", "optB88-vdW single point on a slab in our DFT code, with a search for lower electronic states, 2 runs (125 to 138 atoms): 151 to 263 s each on 16 vCPUs (AMD EPYC, Intel Xeon).", "RPBE single point on a slab in our DFT code, with a search for lower electronic states, 2 runs (125 to 138 atoms): 210 to 285 s each on 16 vCPUs (Intel Xeon).", "rev-vdW-DF2 single point on a slab in our DFT code, with a search for lower electronic states (125 atoms): 210 s on 16 vCPUs (Intel Xeon).", "searches for saddles and their ends with a learned potential, and not DFT (138 atoms): 30 s on one shared H100.", "rev-vdW-DF2 relaxation of a held top in our DFT code, with the learned potential PET-MAD choosing the steps (138 atoms): 616 s on 16 vCPUs (AMD EPYC).", "rev-vdW-DF2 force constants of an adsorbate by finite differences in our DFT code, 3 runs (138 atoms): 1,280 to 2,401 s each on 16 vCPUs (Intel Xeon)."]}